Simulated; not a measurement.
{"formula": "Na2LiTaS4", "space_group": "P-42m", "property": "electric field gradients and quadrupole couplings", "method": {"name": "r²SCAN+rVV10", "program": "dft", "known_error": "In our tests on 74 crystals, 83 quadrupole couplings of various elements lay typically 10% from the measured ones, and within 25% four times in five, though small ones can be far off."}, "notes": ["The gradients are for atoms at rest. Vzz is the tensor's principal value of largest size. A coupling is the size of eQVzz/h, for the isotope's tabulated quadrupole moment Q (Stone, IAEA, INDC(NDS)-0833, 2021).", "Spin–orbit coupling is left out, which can move the gradients at and beside Ta. In our tests it moved some heavy elements' by next to nothing, and Bi's in Bi₂Se₃ by over half.", "The remaining notes are on the crystal's structure and ground state.", "The gap in r²SCAN+rVV10 is typically 20 to 30% too narrow, by our tests."], "values": {"sites": {"Na": {"Vzz_1e21_V_per_m2": -1.11, "asymmetry": 0.16, "Vzz_axis": "at right angles to c", "isotope": "23Na", "quadrupole_coupling_size_MHz": 2.78, "highest_NQR_line_MHz": 1.4}, "Li": {"Vzz_1e21_V_per_m2": -0.04, "asymmetry": 0.0, "isotope": "7Li", "quadrupole_coupling_size_MHz": 0.039, "highest_NQR_line_MHz": 0.019}, "Ta": {"Vzz_1e21_V_per_m2": -4.49, "asymmetry": 0.0, "isotope": "181Ta", "quadrupole_coupling_size_MHz": 345, "highest_NQR_line_MHz": 73.8}, "S": {"Vzz_1e21_V_per_m2": -0.99, "asymmetry": 0.71, "isotope": "33S", "quadrupole_coupling_size_MHz": 1.67, "highest_NQR_line_MHz": 0.901}}}, "structure": {"cell": {"a": 6.82, "c": 6.043}, "sites": [["Na", "2e", 0.5, 0, 0], ["Li", "1b", 0.5, 0.5, 0.5], ["Ta", "1d", 0.5, 0.5, 0], ["S", "4n", 0.3099, 0.3099, 0.223]], "relaxed_in": "r²SCAN+rVV10", "starting_structure": "a calculated one from the Open Quantum Materials Database"}, "ground_state": {"method": "r²SCAN+rVV10", "program": "dft", "energy_above_hull_meV_per_atom": 106, "magnetic_order": "none"}, "run_times": {"this_property": ["r²SCAN+rVV10 single point with electric field gradients (8 atoms, 128 k-points): 16 s on 4 vCPUs (Intel Xeon)."]}}